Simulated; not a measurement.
{"formula": "ReAlSi", "space_group": "P4/nmm", "property": "effective masses", "method": {"name": "r²SCAN without spin–orbit coupling or phonons, as the bare bands' conductivity masses, averaged over each edge's carriers at 300 K", "program": "The DFT code and BoltzTraP2 26.3.1", "known_error": "In our tests against HSE06 with spin–orbit coupling, r²SCAN's mean masses were 8% off for the electrons of 12 semiconductors and 13% off for the holes of nine, which were mostly too light."}, "notes": ["A carrier's mass is the harmonic mean over directions.", "The distance to the next band is the least at one k-point, among the states within 0.1 eV of the edge.", "Spin–orbit coupling on its heavy atoms can change the masses markedly.", "Values are capped at 50 mₑ. A heavier mass is only rough, and the interpolation's noise can make it far too light.", "Coordinates of k are in the reciprocal axes of the conventional cell.", "The remaining notes are on the crystal's structure and ground state.", "In an intermetallic compound, boride, carbide or silicide of a transition metal, the gap in r²SCAN can be too wide as well as too narrow."], "caution": "Some of these results are doubtful; see the notes after them.", "structure": {"origin_choice": 2, "cell": {"a": 3.174, "c": 8.043}, "sites": [["Re", "2c", 0.25, 0.25, 0.2314], ["Al", "2c", 0.25, 0.25, 0.5896], ["Si", "2c", 0.25, 0.25, 0.9152]], "relaxed_in": "r²SCAN", "starting_structure": "a calculated one from the Open Quantum Materials Database"}, "values": {"electron_mass_mₑ": 0.53, "electron_masses_by_direction_mₑ": {"in the ab plane": 0.78, "along c": 0.33}, "electron_density_of_states_mass_mₑ": 1.6, "effective_density_of_conduction_states_at_300_K_per_cm3": 5.3e+19, "conduction_bottom_at": "near k = (0.23, 0.23, 0)", "distance_to_the_next_conduction_band_eV": 1.41, "hole_mass_mₑ": 0.38, "hole_masses_by_direction_mₑ": {"in the ab plane": 0.25, "along c": "over 50"}, "hole_density_of_states_mass_mₑ": 0.97, "effective_density_of_valence_states_at_300_K_per_cm3": 2.4e+19, "valence_top_at": "Γ", "distance_to_the_next_valence_band_eV": 0.09}, "ground_state": {"method": "r²SCAN", "program": "dft", "energy_above_hull_meV_per_atom": 0, "magnetic_order": "none"}, "notes_on_the_results": {"notes": ["Holes, whose edge lies at Γ: 0.25 mₑ in the ab plane and 130 along c, with a harmonic mean of 0.38. Their density-of-states mass, with all bands and valleys, is 0.97 mₑ. At the edge's own wavevector, the next band lies 0.12 eV lower. Among the states within 0.1 eV of the edge, that vertical distance falls to about 0.09 eV.", "HSE06 puts the conduction bottom near k = (0.22, 0, 0), so the electrons' masses may differ from these."]}, "run_times": {"this_property": ["r²SCAN single point with band energies, 7 runs (6 atoms, 256 k-points): from 7 s (bands at 1 k-point) to 16 s (bands at 320 k-points) on 4 vCPUs (Intel Xeon), summing to 80 s.", "BoltzTraP2, band interpolation and Boltzmann transport (6 atoms, 3 bands, 716 irreducible k-points): 34 s on 4 vCPUs (Intel Xeon).", "Together these used 7.6 vCPU-minutes."]}}